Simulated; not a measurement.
{"material": "Hf0.5Zr0.5O2 with Gd on 6.25% of the cation sites and compensating vacancies on 1.56% of the O sites, as a (111) film at 0% biaxial strain", "wanted": "its permittivity, stiffness and piezoelectric constants", "series": ["Hf0.5Zr0.5O2 with 2 X on cation sites and 1 anion vacancy, in a cell of 32 formula units, as a (111) film at 0% strain: the element X changes", "Fluorite oxides with 2 Gd on cation sites and 1 anion vacancy, in a cell of 32 formula units, as a (111) film at 0% strain: the host changes", "Hf0.5Zr0.5O2 with 2n Gd on cation sites and n anion vacancies, in a cell of 32 formula units, as a (111) film at 0% strain: the number n changes", "Hf0.5Zr0.5O2 with 2 Gd on cation sites and 1 anion vacancy, in a cell of 32 formula units, as a (111) film: the strain changes"], "method": "Plane-wave PAW DFT in our DFT code, at 0 K, in a neutral periodic cell of 32 formula units, Hf15Zr15Gd2O63, with a smooth cutoff centred at 570 eV (510 in HSE06). Structures were searched with the learned potential PET-MAD, and relaxed on the forces of r²SCAN+rVV10. The cations are in one fixed quasi-random arrangement. Vacancies and guest anions are on the lowest sites that a search of each stress-free phase found. The search for the tetragonal phase leans against forms in which Hf and Zr lose their eighth bond, so such a form can lie lower. The film is a bulk cell with no surfaces, whose plane is held at this strain from the same composition's stress-free polar phase (positive is tensile). It can stretch and shear out of that plane. The other phases are clamped to that plane, each in the lowest of the orientations that fit it best. One that wasn't found may last in an orientation that fits less well. The 4f shell of Gd is held in the core. Values in r²SCAN, PBEsol and LDA are each relaxed again in that functional, on its own lattice. Gaps are between the last filled and the first empty level on four k-points that include Γ, after a search for lower electronic states, and HSE06's are on the r²SCAN+rVV10 structures. Optical permittivities and Born charges are by perturbation theory, on k-points that our DFT code refines. The ions' harmonic response, the stiffness and the Berry phases are by finite differences on the k-point (¼, ¼, ¼).", "definitions": "Permittivities are relative and at fixed strain, stiffnesses are at fixed field, and piezoelectric constants are the proper ones. All are those of one domain, with no part from moving walls, hopping defects or a change of phase. Axes 1, 2 and 3 are x, y and z, which lie along or near each cell's a, b and c. In the polar phase a is the long axis, and c points along the polarisation as counted from the fluorite structure. The tetragonal phase has a cell like the fluorite's, and its fourfold axis is that of its largest shift, which is usually a. d33f is along the normal of the film, with the plane across it clamped. A mean is a third of the trace. Stiffnesses are the slopes of the stress in the strained state, and C13 is that of σ3. The effective polar frequency is that at which one vibration with all the Born charges' strength would give the ions' part of the permittivity. The shifts are means along axis 3, for a field or a strain along it, and linearity is tested only there. Coordinations are Hoppe's effective ones.", "known_errors": ["Mean errors of r²SCAN+rVV10 against measurements at room temperature, with marks that were set beforehand: monoclinic and polar fluorites' static permittivity, 17% on 4 values (mark 25%); bulk yttria-stabilised zirconia's static permittivity, 21% on 4 values (mark 20%) and 44% on 1 change with doping, which misses; doped tetragonal and cubic films' static permittivity, 41% on 6 values (mark 25%), which misses; yttria-stabilised zirconia's optical permittivity, 9% on 1 value (mark 10%).", "For HfO2 and its alloys alone, the sizes were off by these amounts: static permittivity −31 to +145% (8 values).", "For ZrO2 and its alloys alone, the sizes were off by these amounts: static permittivity −11 to +27% (6 values); optical permittivity +9% (1 value).", "Laboratories differ by up to about half on these permittivities. Stiffnesses, piezoelectric constants, strained films and uncompensated vacancies weren't checked against measurements.", "Against denser k-meshes, in one or two doped cells, the semilocal permittivities, stiffnesses and e33 moved by 0.2% at most, and the shears' e by under 2%, but the one k-point splits tetragonal HfO2's two equal principal values by up to 6%.", "In 16 polar cells VASP, along our DFT code's patterns of shifts, differed on average by 2.9% in the ions' part of ε33, 3.7% in e33 and 0.6% in C33.", "In 3 doped hafnias, the standard deviation between two or three quasi-random arrangements was 0 to 2% in the monoclinic phase's mean static permittivity, 1 to 5% in the polar one's, 18 to 39% in the tetragonal one's and 7 to 43% in e33.", "In 5 doped zirconias, the standard deviation between two or three quasi-random arrangements was 0 to 1% in the monoclinic phase's mean static permittivity, 1 to 10% in the polar one's, 2 to 7% in the tetragonal one's and 3 to 32% in e33."], "doubts": ["Some of these results are doubtful; see the notes after them."], "phases": {"polar orthorhombic (Pca2₁)": {"mean_static_permittivity": {"r²SCAN+rVV10": 23.1, "r²SCAN": 23.9, "PBEsol": 24.5, "LDA": 23.1}, "static_permittivity_normal_to_the_film": {"r²SCAN+rVV10": 22.9, "r²SCAN": 23.6, "PBEsol": 24.2, "LDA": 22.9}, "static_permittivity_11_22_33": {"r²SCAN+rVV10": [20.0, 24.4, 25.0], "r²SCAN": [20.6, 25.4, 25.7], "PBEsol": [21.2, 26.3, 25.9], "LDA": [20.1, 24.7, 24.5]}, "mean_optical_permittivity": {"r²SCAN+rVV10": 4.84, "r²SCAN": 4.81, "PBEsol": 5.26, "LDA": 5.26}, "e33_C_per_m2": {"r²SCAN+rVV10": -1.45, "r²SCAN": -1.27, "PBEsol": -1.33, "LDA": -1.53}, "e31_C_per_m2": {"r²SCAN+rVV10": -1.34, "r²SCAN": -1.58, "PBEsol": -1.26, "LDA": -0.93}, "e32_C_per_m2": {"r²SCAN+rVV10": -1.61, "r²SCAN": -1.58, "PBEsol": -1.5, "LDA": -1.48}, "e15_C_per_m2": {"r²SCAN+rVV10": -0.19, "r²SCAN": -0.25, "PBEsol": -0.19, "LDA": -0.1}, "e24_C_per_m2": {"r²SCAN+rVV10": 0.66, "r²SCAN": 0.65, "PBEsol": 0.71, "LDA": 0.74}, "d33f_pm_per_V": {"r²SCAN+rVV10": -2.37, "r²SCAN": -2.45, "PBEsol": -2.1, "LDA": -1.8}, "C11_C22_C33_GPa": {"r²SCAN+rVV10": [372, 381, 375], "r²SCAN": [351, 381, 379], "PBEsol": [357, 368, 363], "LDA": [392, 387, 376]}, "C23_C13_C12_GPa": {"r²SCAN+rVV10": [125, 115, 148], "r²SCAN": [125, 107, 138], "PBEsol": [124, 115, 145], "LDA": [132, 131, 164]}, "C44_C55_C66_GPa": {"r²SCAN+rVV10": [86, 81, 117], "r²SCAN": [85, 76, 112], "PBEsol": [80, 76, 111], "LDA": [85, 84, 120]}, "gap_eV": {"r²SCAN+rVV10": 3.77, "r²SCAN": 3.84, "PBEsol": 3.37, "LDA": 3.33, "HSE06": 4.87}, "lattice_constants_A": {"r²SCAN+rVV10": [5.263, 5.061, 5.1], "r²SCAN": [5.278, 5.074, 5.116], "PBEsol": [5.253, 5.056, 5.094], "LDA": [5.207, 5.018, 5.052]}, "what_explains_them_in_r²SCAN+rVV10": {"angles_deg": [89.9, 90.0, 90.0], "volume_per_cation_site_A3": 33.96, "density_g_per_cm3": 8.202, "by_element": {"Gd": {"coordination": 6.4, "bond_A": 2.294, "bader_charge_e": 2.2, "mean_born_charge_e": 4.03, "shift_against_O_pm_per_MV_per_cm": 1.09, "shift_against_O_pm_per_percent_of_strain": -1.99}, "Hf": {"coordination": 6.7, "bond_A": 2.132, "bader_charge_e": 2.73, "mean_born_charge_e": 5.22, "shift_against_O_pm_per_MV_per_cm": 0.82, "shift_against_O_pm_per_percent_of_strain": -1.06}, "Zr": {"coordination": 6.6, "bond_A": 2.142, "bader_charge_e": 2.68, "mean_born_charge_e": 5.29, "shift_against_O_pm_per_MV_per_cm": 0.86, "shift_against_O_pm_per_percent_of_strain": -1.04}, "O": {"coordination": 3.4, "bond_A": 2.141, "bader_charge_e": -1.36, "mean_born_charge_e": -2.63}}, "mean_stress_in_the_plane_GPa": 0.2, "anions'_mean_polar_shift_A": 0.273, "vacancies'_and_guest_anions'_sites": [{"what": "anion vacancy", "bonded_sites": ["Gd", "Hf", "Zr"], "nearest_dopant_A": 2.0}], "effective_polar_frequency_per_cm": 301, "ions'_part_of_the_permittivity_33": {"linear": 20.2, "between fields of ±1 MV/cm": 20.2}, "with_the_ions_clamped": {"e33_C_per_m2": 0.6, "C33_GPa": 427}, "ions'_part_of_e33_C_per_m2": {"linear": -2.05, "between strains of ±0.5%": -2.05}}}, "tetragonal (P4₂/nmc)": {"orientation": "It has its fourfold axis at about 55° to the film's normal.", "mean_static_permittivity": {"r²SCAN+rVV10": 35.4, "r²SCAN": 37.9, "PBEsol": 37.0, "LDA": 34.5}, "static_permittivity_normal_to_the_film": {"r²SCAN+rVV10": 37.3, "r²SCAN": 40.6, "PBEsol": 39.3, "LDA": 34.5}, "static_permittivity's_principal_values": {"r²SCAN+rVV10": [23.1, 35.5, 47.7], "r²SCAN": [23.5, 37.9, 52.2], "PBEsol": [24.9, 38.0, 48.3], "LDA": [24.3, 34.2, 45.0]}, "mean_optical_permittivity": {"r²SCAN+rVV10": 4.87, "r²SCAN": 4.84, "PBEsol": 5.3, "LDA": 5.31}, "gap_eV": {"r²SCAN+rVV10": 4.37, "r²SCAN": 4.4, "PBEsol": 3.87, "LDA": 3.89, "HSE06": 5.52}, "lattice_constants_A": {"r²SCAN+rVV10": [5.125, 5.106, 5.162], "r²SCAN": [5.135, 5.118, 5.182], "PBEsol": [5.115, 5.098, 5.15], "LDA": [5.076, 5.056, 5.099]}, "share_of_Hf_and_Zr_with_eight_bonds_of_those_that_vacancies_allow": {"r²SCAN+rVV10": 0.46, "r²SCAN": 0.46, "PBEsol": 0.46, "LDA": 0.57}, "what_explains_them_in_r²SCAN+rVV10": {"angles_deg": [88.7, 90.9, 91.1], "volume_per_cation_site_A3": 33.75, "density_g_per_cm3": 8.255, "by_element": {"Gd": {"coordination": 7.8, "bond_A": 2.361, "bader_charge_e": 2.22, "mean_born_charge_e": 4.02, "shift_against_O_pm_per_MV_per_cm": 0.55}, "Hf": {"coordination": 6.5, "bond_A": 2.126, "bader_charge_e": 2.73, "mean_born_charge_e": 5.25, "shift_against_O_pm_per_MV_per_cm": 0.77}, "Zr": {"coordination": 6.9, "bond_A": 2.16, "bader_charge_e": 2.7, "mean_born_charge_e": 5.37, "shift_against_O_pm_per_MV_per_cm": 0.78}, "O": {"coordination": 3.4, "bond_A": 2.154, "bader_charge_e": -1.36, "mean_born_charge_e": -2.66}}, "mean_stress_in_the_plane_GPa": 0.6, "anions'_mean_tetragonal_shift_along_a_b_c_A": [0.11, 0.04, 0.21], "vacancies'_and_guest_anions'_sites": [{"what": "anion vacancy", "bonded_sites": ["Hf", "Hf", "Hf", "Zr"], "nearest_dopant_A": 4.4}], "effective_polar_frequency_per_cm": 233, "ions'_part_of_the_permittivity_33": {"linear": 19.2, "between fields of ±1 MV/cm": 19.2}}}, "monoclinic (P2₁/c)": {"not_found": "It relaxed to a structure nearer to the polar phase. It ended 0.16 Å rms from the pure polar phase, with 0 atoms over 0.7 Å from its sites, and 16% of the way to the tetragonal phase."}}, "r²SCAN+rVV10_structure_of_the_polar_phase": {"cell_A": [[10.525, 0.006, 0.012], [-0.012, 10.122, 0.012], [-0.012, 0.006, 10.201]], "fractional_positions": {"Gd": "0.9896 0.9959 0.9968; 0.7621 0.4913 0.7441", "Hf": "0.9846 0.9901 0.5010; 0.0194 0.7583 0.2497; 0.9846 0.4903 0.4965; 0.0147 0.2589 0.7495; 0.7358 0.7594 0.4967; 0.7341 0.2556 0.4983; 0.4982 0.7631 0.7407; 0.5145 0.7584 0.2484; 0.4858 0.4898 0.0039; 0.4868 0.4878 0.5038; 0.5153 0.2553 0.7515; 0.2665 0.9910 0.2484; 0.2358 0.7562 0.9997; 0.2330 0.7580 0.4973; 0.2334 0.2619 0.0039", "Zr": "0.0179 0.7548 0.7478; 0.9863 0.4905 0.0001; 0.0174 0.2602 0.2513; 0.7646 0.9876 0.7455; 0.7675 0.9944 0.2556; 0.7399 0.7674 0.0181; 0.7659 0.4917 0.2506; 0.7345 0.2582 0.0020; 0.4840 0.9921 0.9974; 0.4837 0.9934 0.4973; 0.5151 0.2588 0.2505; 0.2595 0.9927 0.7502; 0.2675 0.4879 0.7503; 0.2682 0.4925 0.2527; 0.2338 0.2565 0.5001", "O": "0.8563 0.8453 0.8705; 0.8834 0.8513 0.6229; 0.8694 0.8547 0.3774; 0.8792 0.8499 0.1338; 0.9377 0.5923 0.8221; 0.8250 0.5934 0.5526; 0.9379 0.5874 0.3119; 0.8117 0.5869 0.0576; 0.8730 0.3433 0.8775; 0.8847 0.3519 0.6207; 0.8652 0.3559 0.3755; 0.8841 0.3602 0.1274; 0.9289 0.0868 0.7976; 0.8123 0.0829 0.5606; 0.9358 0.0903 0.3223; 0.8099 0.0950 0.0805; 0.6137 0.8589 0.8735; 0.6285 0.8877 0.6242; 0.6148 0.8904 0.3756; 0.6318 0.8998 0.1277; 0.5850 0.6441 0.5959; 0.6851 0.6631 0.3185; 0.5716 0.6569 0.0734; 0.6114 0.3872 0.8785; 0.6272 0.3795 0.6194; 0.6178 0.3959 0.3750; 0.6330 0.3936 0.1263; 0.6767 0.1476 0.8272; 0.5675 0.1525 0.5745; 0.6805 0.1599 0.3238; 0.5617 0.1601 0.0713; 0.3624 0.8555 0.8713; 0.3787 0.8564 0.6189; 0.3647 0.8545 0.3706; 0.3874 0.8554 0.1211; 0.4512 0.5909 0.8261; 0.3279 0.5963 0.5760; 0.4374 0.5931 0.3280; 0.3221 0.5921 0.0733; 0.3668 0.3554 0.8756; 0.3846 0.3542 0.6259; 0.3690 0.3576 0.3777; 0.3829 0.3556 0.1261; 0.4316 0.0859 0.8173; 0.3159 0.0904 0.5707; 0.4332 0.0896 0.3197; 0.3161 0.0886 0.0685; 0.1214 0.8823 0.8675; 0.1331 0.8931 0.6200; 0.1164 0.8945 0.3745; 0.1424 0.8861 0.1289; 0.1907 0.6531 0.8222; 0.0735 0.6548 0.5692; 0.1848 0.6591 0.3224; 0.0668 0.6615 0.0691; 0.1187 0.3919 0.8758; 0.1343 0.3934 0.6263; 0.1183 0.3944 0.3760; 0.1371 0.4026 0.1264; 0.1771 0.1551 0.8288; 0.0670 0.1586 0.5700; 0.1862 0.1588 0.3210; 0.0721 0.1747 0.0781"}}, "notes_on_the_results": {"doubts": ["In every method the tetragonal cell has distorted with the cell's own period, and only 46 to 57% of the Hf and Zr that could have eight bonds keep them. That can halve its permittivity."]}, "run_times": ["one phase's search with PET-MAD, and its r²SCAN+rVV10 relaxations in our DFT code, 3 runs (95 atoms): 1,037 to 1,419 s each on 4 vCPUs (AMD EPYC).", "one phase's search with PET-MAD, and its r²SCAN+rVV10 relaxations in our DFT code, 3 runs (95 atoms): 1,572 to 1,652 s each on 8 vCPUs (AMD EPYC).", "one phase's r²SCAN+rVV10 relaxations in our DFT code as a clamped film, with starts and steps from PET-MAD, 3 runs (95 atoms): 199 to 1,231 s each on 8 vCPUs (AMD EPYC, Intel Xeon).", "r²SCAN+rVV10 relaxations and responses to fields and strains, for 2 phases, in our DFT code (95 atoms): 2,406 s on 16 vCPUs (Intel Xeon).", "the phases relaxed again in r²SCAN, in our DFT code, with steps from PET-MAD (95 atoms): 220 s on 8 vCPUs (AMD EPYC).", "r²SCAN relaxations and responses to fields and strains, for 2 phases, in our DFT code (95 atoms): 2,829 s on 16 vCPUs (Intel Xeon Platinum 8488C).", "the phases relaxed again in PBEsol, in our DFT code, with steps from PET-MAD (95 atoms): 246 s on 8 vCPUs (AMD EPYC).", "PBEsol relaxations and responses to fields and strains, for 2 phases, in our DFT code (95 atoms): 2,149 s on 16 vCPUs (Intel Xeon Platinum 8488C).", "the phases relaxed again in LDA, in our DFT code, with steps from PET-MAD (95 atoms): 165 s on 8 vCPUs (AMD EPYC).", "LDA relaxations and responses to fields and strains, for 2 phases, in our DFT code (95 atoms): 780 s on 16 vCPUs (AMD EPYC).", "HSE06 single points in our DFT code, with a search for lower electronic states (95 atoms): 721 s on 16 vCPUs (Intel Xeon)."]}